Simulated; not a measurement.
{"formula": "Ta2Rh9Zn", "space_group": "P4/mmm", "property": "Bader charges", "method": {"name": "r²SCAN, with Bader's analysis of the density", "program": "our DFT code", "known_error": "In our tests on over 100 crystals, our DFT code's and VASP's mean charges of an element differed by 0.01 e in the median, and by about 0.3 e at most, in perchlorates, where our DFT code's match a calculation with all the electrons."}, "notes": ["Sites are numbered by element in the order of the structure's list, and are given only where an element's atoms differ by 0.05 e or more.", "A Bader charge is not an oxidation state: in a salt it's usually smaller, and in an alloy it also counts how the atoms share the space.", "Our own script averages the atoms' charges, and gives any maximum of the density on a bond between two like atoms of a non-metal or metalloid to those atoms.", "Electrons between the atoms, as in an electride, count as an atom's unless the density has a maximum there.", "The values leave out spin–orbit coupling."], "values": {"mean_charges_e": {"Ta": 1.62, "Rh": -0.41, "Zn": 0.49}, "charges_of_unlike_sites_e": {"Rh1": -0.23, "Rh2": -0.51, "Rh3": -0.49, "Rh4": -0.38}, "mean_basin_volumes_Å3": {"Ta": 11.9, "Rh": 15.1, "Zn": 10.7}}, "structure": {"cell": {"a": 3.852, "c": 11.489}, "sites": [["Ta", "2g", 0, 0, 0.3281], ["Rh", "1c", 0.5, 0.5, 0], ["Rh", "2e", 0, 0.5, 0.5], ["Rh", "2h", 0.5, 0.5, 0.3337], ["Rh", "4i", 0, 0.5, 0.1663], ["Zn", "1a", 0, 0, 0]], "relaxed_in": "r²SCAN", "starting_structure": "a calculated one from the Alexandria database"}, "ground_state": {"method": "r²SCAN", "program": "our DFT code", "energy_above_hull_meV_per_atom": 21, "magnetic_order": "none"}, "run_times": {"this_property": ["Our DFT code, r²SCAN single point with Bader charges (12 atoms, 486 k-points): 66 s on 4 vCPUs (Intel Xeon)."]}}